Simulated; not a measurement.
{"material": "amorphous SiO₂/largely crystalline HfO₂ with an oxide layer of 50% Ca and 50% Ta", "family": "dipole layers between amorphous silica and largely crystalline hafnia", "design": {"dopant": "Ta", "codopant": "Ca", "share": 50}, "added_cations_1e14_per_cm2": {"Ca": 3.63, "Ta": 3.63}, "method": "Learned potentials made this structure. NEP89 quenched the two films, and PET-MAD relaxed them, and then, with every mass set to 25 u, melted the middle of the stack at 5000 K, held it at 3200 K for 4.5 ps, cooled it to 1400 K in 9 ps and then to 100 K, and relaxed it. r²SCAN at 500 eV (PAW, Γ point, dipole correction) then relaxed it for up to 12 steps, towards 0.12 eV/Å. Atoms tagged 0 stayed where the potentials put them, and those tagged 2 moved as one body. The undoped stacks' and crystalline oxides' values were calculated beforehand in the DFT code, with the same PAW files. A threshold shift is the vacuum step of a blank, which is the same stack with a layer of HfO₂, less this stack's.", "check_against_measurements": "This method missed its check: for six elements, differences between mean shifts were 0.32 V off, where 0.25 was allowed and predicting no change gives 0.44. That supports a large change's direction, and not its size. The other quantities are unchecked. No measured shift was compared for Ca.", "limits": "There is no silicon channel, gate metal or fixed charge, and the layer was put at the interface by hand. The potentials have no explicit long-range electrostatics. PET-MAD's energies favour large dipoles more than r²SCAN's do, so it probably exaggerates differences between layers. The slab's free faces can set its gap. The melt's height is fixed by an assumed volume for each oxide, which the added thickness mostly repeats.", "note": "This is one small glass. Its step scatters from glass to glass by 0.6 to 1.2 V, depending on the layer, so only the mean of many is a prediction. A state's shares are as the DFT code divides it among the atoms, and another division would give other shares.", "zero_of_the_shifts": "The blank only adds HfO₂ to HfO₂, which should shift nothing, yet its vacuum step lies 0.26 ± 0.05 V from that of the stack with no layer, for an unknown cause. So the zero of these shifts is unsure by about that much, and those from the blank were mostly more negative than the measured ones.", "threshold_shift_of_all_cells_V": {"mean": -0.554, "standard_error": 0.076, "cells": 128, "mean_from_the_stack_with_no_layer": -0.289}, "r2SCAN": {"vacuum_step_hafnia_less_silica_eV": -1.937, "slab_gap_eV": 3.859, "highest_filled_state_shares": {"O": 0.95, "Si": 0.04, "Hf": 0.0, "Ta": 0.0, "Ca": 0.02}, "lowest_empty_state_shares": {"O": 0.4, "Si": 0.0, "Hf": 0.29, "Ta": 0.31, "Ca": 0.0}, "threshold_shift_V": 0.66, "largest_force_left_eV_per_angstrom": 0.088, "dopants": {"Ca": {"effective_coordination_number": 4.02, "oxygen_bond_angstrom": 2.279, "share_of_its_oxygens_on_Si": 0.6, "share_of_its_oxygens_on_Hf": 0.33}, "Ta": {"effective_coordination_number": 4.44, "oxygen_bond_angstrom": 1.907, "share_of_its_oxygens_on_Si": 0.26, "share_of_its_oxygens_on_Hf": 0.53}}, "Si_O_Si_bridges": 41, "oxygens_on_one_Si": 14, "O_O_bonds": 0}, "structure_from_the_learned_potentials": {"cell_angstrom": [10.5, 10.5, 29.0], "elements": "O O O O O O Si O Si Si Si O O O O O Si Si Si O O O O O O Si Si Si O O O Si O O O O Si O O O O Si O O O O Si Si O O Si Si O O Si O O O O O Si Si Si Si O O O Si O O O Si O O Hf O O Hf Hf Hf O O O Hf O O O O Hf O O O Hf O O Hf O O O O Hf O Hf O O Hf O O O O O O Hf Hf Hf O Hf Hf O O O Hf Hf O Hf O O O Hf O Hf O O O O O O O O Hf Hf O O Hf O O O Ta Ca Ca O O Ca O Ta O O O Ta O O O O O Ca Ta", "tags": "0100011001001011101011011001110111101000011011110111000011000001101010102222111211211221221221212221112212222111221111111222111212112121212222111111111111111111111111", "positions_angstrom": [[2.609, 7.785, 8.078], [4.705, 6.865, 13.036], [5.663, 5.964, 8.295], [4.306, 8.141, 6.13], [8.296, 1.01, 5.966], [9.856, 2.628, 12.352], [6.878, 0.407, 13.01], [8.242, 5.737, 7.29], [5.286, 4.387, 8.229], [9.975, 4.061, 11.514], [10.488, 8.053, 6.244], [6.395, 3.799, 7.219], [0.438, 4.944, 12.409], [2.153, 3.563, 5.51], [5.02, 3.756, 9.69], [1.371, 9.739, 9.119], [3.627, 3.807, 10.534], [8.825, 5.439, 5.803], [1.27, 8.126, 8.93], [3.838, 4.085, 7.567], [4.657, 0.868, 9.964], [7.322, 8.438, 15.773], [0.274, 1.742, 5.8], [5.557, 1.101, 12.389], [9.848, 7.649, 16.537], [6.728, 1.001, 6.297], [0.624, 3.317, 6.044], [1.965, 10.047, 13.142], [7.609, 6.713, 9.744], [10.078, 0.549, 10.521], [6.477, 1.127, 7.924], [5.814, 0.151, 9.078], [9.374, 10.064, 15.637], [6.909, 9.941, 9.954], [3.588, 5.096, 11.539], [6.797, 8.0, 7.314], [1.091, 3.334, 9.063], [1.538, 8.068, 5.726], [9.853, 0.628, 7.994], [2.889, 5.972, 6.054], [6.051, 10.086, 5.873], [8.751, 8.786, 16.484], [1.482, 1.772, 9.106], [4.785, 4.361, 5.15], [3.076, 0.026, 12.033], [3.495, 2.526, 11.482], [4.202, 1.064, 11.483], [0.461, 0.53, 9.163], [9.567, 6.902, 5.506], [10.35, 3.623, 10.018], [9.868, 1.041, 12.045], [7.48, 5.92, 11.244], [9.976, 4.324, 5.474], [4.895, 9.647, 8.194], [7.15, 6.618, 8.107], [6.222, 2.207, 5.313], [6.673, 9.328, 13.086], [0.963, 7.417, 10.292], [7.487, 4.775, 5.041], [0.604, 3.731, 7.598], [3.409, 4.463, 6.033], [5.507, 8.925, 6.876], [6.265, 3.812, 5.599], [4.831, 5.34, 12.568], [2.339, 4.148, 9.642], [0.049, 7.833, 7.895], [6.116, 5.14, 11.617], [2.859, 7.511, 6.494], [7.666, 7.054, 12.376], [9.984, 9.557, 5.895], [1.795, 8.46, 13.288], [9.77, 0.587, 6.387], [8.892, 3.679, 21.945], [1.899, 8.93, 21.952], [7.143, 10.343, 22.431], [3.643, 1.284, 23.959], [0.193, 5.019, 20.415], [0.452, 1.029, 18.587], [1.726, 3.783, 19.86], [5.394, 2.43, 23.533], [8.318, 9.209, 17.997], [4.658, 4.334, 13.817], [3.648, 8.975, 23.911], [6.296, 7.594, 14.046], [6.319, 5.811, 15.214], [1.896, 6.208, 22.143], [7.145, 6.534, 23.955], [10.442, 7.579, 19.395], [7.144, 5.093, 22.429], [1.895, 3.68, 21.948], [1.97, 7.431, 17.741], [5.397, 3.677, 21.946], [3.644, 10.342, 22.434], [7.044, 7.634, 19.993], [8.894, 8.928, 21.949], [5.585, 9.308, 16.717], [0.146, 6.534, 23.957], [5.393, 0.956, 22.145], [7.145, 1.285, 23.955], [2.102, 2.629, 14.291], [7.127, 0.942, 18.775], [10.424, 2.69, 19.568], [8.893, 2.431, 23.53], [3.646, 3.725, 23.905], [3.695, 4.666, 20.105], [1.897, 7.679, 23.535], [1.895, 0.957, 22.144], [0.144, 1.285, 23.958], [3.646, 6.532, 23.956], [1.404, 1.678, 16.844], [9.408, 5.163, 18.06], [1.811, 4.945, 18.228], [0.144, 10.344, 22.433], [3.645, 5.093, 22.429], [8.744, 8.6, 19.889], [0.77, 5.624, 15.776], [5.609, 3.845, 19.642], [3.55, 6.113, 18.253], [7.14, 4.981, 20.339], [3.418, 7.327, 19.937], [5.155, 4.748, 17.855], [5.395, 7.68, 23.531], [1.895, 2.43, 23.533], [0.144, 8.976, 23.908], [5.215, 8.355, 19.899], [4.925, 7.704, 17.87], [7.533, 10.319, 20.344], [8.894, 0.954, 22.143], [1.687, 8.579, 19.702], [5.393, 8.928, 21.946], [3.702, 0.605, 18.716], [5.194, 1.932, 19.194], [5.395, 6.205, 22.14], [7.474, 2.877, 19.112], [7.142, 8.976, 23.905], [3.57, 5.899, 16.092], [7.145, 3.727, 23.907], [3.597, 9.903, 20.32], [0.142, 3.727, 23.904], [0.144, 5.095, 22.43], [8.895, 7.68, 23.534], [8.895, 6.207, 22.143], [0.085, 10.121, 20.182], [8.946, 4.163, 19.714], [9.226, 2.731, 15.464], [6.73, 0.668, 16.804], [8.363, 0.468, 12.266], [8.411, 1.198, 15.868], [8.302, 8.872, 11.031], [1.858, 6.628, 12.016], [8.538, 4.732, 11.3], [4.251, 2.852, 16.047], [0.327, 3.88, 14.438], [2.529, 10.46, 14.625], [4.893, 4.69, 15.716], [4.807, 8.503, 15.111], [3.995, 0.144, 16.762], [1.874, 10.012, 18.346], [0.347, 6.225, 17.41], [9.049, 1.179, 17.815], [5.558, 9.967, 18.732], [2.329, 1.953, 19.312], [7.197, 1.165, 14.385], [0.512, 0.302, 12.908], [2.598, 8.112, 15.432], [2.791, 1.637, 15.604]]}, "structure_after_r2SCAN": {"cell_angstrom": [10.5, 10.5, 29.0], "elements": "O O O O O O Si O Si Si Si O O O O O Si Si Si O O O O O O Si Si Si O O O Si O O O O Si O O O O Si O O O O Si Si O O Si Si O O Si O O O O O Si Si Si Si O O O Si O O O Si O O Hf O O Hf Hf Hf O O O Hf O O O O Hf O O O Hf O O Hf O O O O Hf O Hf O O Hf O O O O O O Hf Hf Hf O Hf Hf O O O Hf Hf O Hf O O O Hf O Hf O O O O O O O O Hf Hf O O Hf O O O Ta Ca Ca O O Ca O Ta O O O Ta O O O O O Ca Ta", "tags": "0100011001001011101011011001110111101000011011110111000011000001101010102222111211211221221221212221112212222111221111111222111212112121212222111111111111111111111111", "positions_angstrom": [[2.609, 7.785, 8.078], [4.886, 7.168, 13.076], [5.663, 5.964, 8.295], [4.306, 8.141, 6.13], [8.296, 1.01, 5.966], [10.1, 2.822, 12.29], [7.089, 0.698, 13.03], [8.242, 5.737, 7.29], [5.286, 4.387, 8.229], [10.112, 4.301, 11.54], [10.488, 8.053, 6.244], [6.395, 3.799, 7.219], [0.583, 5.209, 12.418], [2.153, 3.563, 5.51], [5.066, 3.867, 9.737], [1.449, 9.853, 8.929], [3.704, 4.0, 10.617], [8.825, 5.439, 5.803], [1.28, 8.232, 8.893], [3.838, 4.085, 7.567], [4.728, 0.956, 9.994], [7.619, 8.858, 15.808], [0.274, 1.742, 5.8], [5.766, 1.374, 12.39], [10.179, 8.158, 16.63], [6.728, 1.001, 6.297], [0.624, 3.317, 6.044], [2.15, 10.33, 13.227], [7.64, 6.743, 9.73], [10.222, 0.581, 10.533], [6.477, 1.127, 7.924], [5.815, 0.163, 9.078], [9.656, 10.526, 15.682], [6.913, 9.964, 9.96], [3.685, 5.318, 11.61], [6.797, 8.0, 7.314], [1.143, 3.481, 9.084], [1.538, 8.068, 5.726], [9.853, 0.628, 7.994], [2.889, 5.972, 6.054], [6.051, 10.086, 5.873], [9.033, 9.251, 16.53], [1.479, 1.905, 9.167], [4.785, 4.361, 5.15], [3.296, 0.226, 12.136], [3.636, 2.712, 11.563], [4.381, 1.267, 11.524], [0.516, 0.618, 9.118], [9.567, 6.902, 5.506], [10.42, 3.936, 10.006], [10.059, 1.235, 12.014], [7.563, 6.086, 11.279], [9.976, 4.324, 5.474], [4.895, 9.647, 8.194], [7.15, 6.618, 8.107], [6.222, 2.207, 5.313], [6.886, 9.618, 13.124], [0.962, 7.695, 10.34], [7.487, 4.775, 5.041], [0.604, 3.731, 7.598], [3.409, 4.463, 6.033], [5.507, 8.925, 6.876], [6.265, 3.812, 5.599], [4.934, 5.62, 12.642], [2.412, 4.266, 9.698], [0.049, 7.833, 7.895], [6.201, 5.321, 11.7], [2.859, 7.511, 6.494], [7.753, 7.282, 12.357], [9.984, 9.557, 5.895], [2.001, 8.743, 13.407], [9.77, 0.587, 6.387], [9.241, 4.32, 22.027], [2.248, 9.571, 22.034], [7.491, 10.984, 22.512], [3.991, 1.925, 24.041], [0.536, 5.602, 20.497], [0.761, 1.602, 18.657], [2.061, 4.347, 19.95], [5.743, 3.072, 23.615], [8.578, 9.703, 18.036], [4.759, 4.72, 13.972], [3.997, 9.616, 23.992], [6.484, 7.914, 14.09], [6.564, 6.171, 15.272], [2.244, 6.849, 22.224], [7.494, 7.175, 24.036], [10.764, 8.19, 19.534], [7.493, 5.734, 22.511], [2.244, 4.321, 22.03], [2.283, 7.967, 17.838], [5.746, 4.318, 22.028], [3.992, 10.984, 22.515], [7.375, 8.255, 20.146], [9.243, 9.569, 22.03], [5.902, 9.782, 16.76], [0.495, 7.175, 24.038], [5.742, 1.597, 22.226], [7.494, 1.926, 24.037], [2.364, 3.042, 14.314], [7.44, 1.526, 18.818], [10.756, 3.266, 19.644], [9.242, 3.072, 23.612], [3.994, 4.366, 23.986], [4.036, 5.275, 20.2], [2.245, 8.32, 23.616], [2.244, 1.598, 22.226], [0.493, 1.926, 24.039], [3.995, 7.173, 24.037], [1.639, 2.177, 16.862], [9.741, 5.708, 18.142], [2.148, 5.498, 18.326], [0.493, 10.986, 22.515], [3.994, 5.734, 22.51], [9.061, 9.215, 19.967], [1.079, 6.081, 15.848], [5.953, 4.405, 19.75], [3.889, 6.673, 18.375], [7.479, 5.574, 20.415], [3.752, 7.941, 20.037], [5.453, 5.25, 17.952], [5.744, 8.321, 23.612], [2.243, 3.072, 23.614], [0.492, 9.617, 23.99], [5.545, 8.981, 19.994], [5.279, 8.232, 17.984], [7.858, 10.946, 20.41], [9.243, 1.596, 22.224], [2.008, 9.169, 19.797], [5.742, 9.569, 22.027], [4.036, 1.186, 18.739], [5.524, 2.501, 19.267], [5.744, 6.846, 22.222], [7.807, 3.445, 19.22], [7.491, 9.617, 23.987], [3.859, 6.394, 16.223], [7.493, 4.368, 23.988], [3.962, 10.547, 20.395], [0.49, 4.368, 23.985], [0.493, 5.736, 22.512], [9.244, 8.321, 23.615], [9.244, 6.848, 22.224], [0.42, 10.738, 20.268], [9.283, 4.738, 19.809], [9.397, 3.213, 15.436], [7.012, 1.23, 16.851], [8.53, 0.73, 12.229], [8.671, 1.646, 15.884], [8.425, 9.08, 11.038], [1.975, 6.946, 12.034], [8.637, 4.917, 11.458], [4.427, 3.293, 16.202], [0.583, 4.312, 14.511], [2.679, 10.836, 14.7], [5.12, 5.12, 15.85], [5.09, 8.9, 15.203], [4.292, 0.609, 16.787], [2.205, 10.58, 18.434], [0.689, 6.728, 17.472], [9.36, 1.702, 17.848], [5.885, 10.532, 18.757], [2.654, 2.54, 19.322], [7.458, 1.455, 14.396], [0.698, 0.538, 12.919], [2.878, 8.527, 15.508], [3.023, 2.047, 15.636]]}, "run_times": ["melt and quench of 2 cells with the learned potential PET-MAD, 64 runs (166 atoms): 2,098 to 5,606 s each on 4 vCPUs (AMD EPYC, Intel Xeon).", "r²SCAN relaxation, 128 runs (166 atoms): 123 to 838 s each on 16 vCPUs (AMD EPYC, Intel Xeon).", "HSE06 single point, 4 runs (166 atoms): 647 to 908 s each on 16 vCPUs (AMD EPYC, Intel Xeon)."]}